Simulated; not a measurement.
{"material": "amorphous SiO₂/largely crystalline HfO₂ with an oxide layer of 50% Nd and 50% U, at 3.6×10¹⁴ cations/cm²", "family": "thinner and thicker dipole layers between amorphous silica and largely crystalline hafnia", "design": {"dopant": "U", "codopant": "Nd", "share": 50, "cations": 4}, "added_cations_1e14_per_cm2": {"Nd": 1.81, "U": 1.81}, "method": "Learned potentials made this structure. NEP89 quenched the two films, and PET-MAD relaxed them, and then, with every mass set to 25 u, melted the middle of the stack at 5000 K, held it at 3200 K for 4.5 ps, cooled it to 1400 K in 9 ps and then to 100 K, and relaxed it. r²SCAN in our DFT code at 500 eV (PAW, Γ point, dipole correction) then relaxed it for up to 12 steps, towards 0.12 eV/Å. Atoms tagged 0 stayed where the potentials put them, and those tagged 2 moved as one body. The undoped stacks' and crystalline oxides' values were calculated beforehand in our DFT code, with the same PAW files. A threshold shift is the vacuum step of a blank, which is the same stack with a layer of HfO₂, less this stack's. The learned potential is poor for open 4f shells, so it melted La in place of Nd, and only the DFT relaxation tells the two apart. There Nd is trivalent, with its 4f electrons held in the core, so their levels are left out of the gap. The blank's layer has as many cations as this one. What HSE06 adds to the blank is taken from a blank with eight. No cell was tested for whether bonds still join the silica to the hafnia.", "check_against_measurements": "At this dose the method failed its check. With La, Al and Y, mean shifts from the blank were 0.165 V off, where predicting no shift gives 0.166, though the three came out in the measured order. From the stack with no layer, which wasn't the check's zero, they were 0.05 V off. The measured values were interpolated or scaled from other doses, and the other elements and quantities are unchecked at this one. No measured shift was compared for Nd. No measured shift was compared for U.", "limits": "There is no silicon channel, gate metal or fixed charge, and the layer was put at the interface by hand. The potentials have no explicit long-range electrostatics. PET-MAD's energies favour large dipoles more than r²SCAN's do, so it probably exaggerates differences between layers. The slab's free faces can set its gap. The melt's height is fixed by an assumed volume for each oxide, which the added thickness mostly repeats.", "note": "This is one small glass. Its step scatters from glass to glass by 0.6 to 1.2 V, depending on the layer, so only the mean of many is a prediction. A state's shares are as our DFT code divides it among the atoms, and another division would give other shares.", "caution": "Some of these results are doubtful; see the notes after them.", "zero_of_the_shifts": "The blank only adds HfO₂ to HfO₂, which should shift nothing, yet its vacuum step lies 0.21 ± 0.05 V from that of the stack with no layer, for an unknown cause. So the zero of these shifts is unsure by about that much, and those from the blank were mostly more negative than the measured ones.", "threshold_shift_of_all_cells_V": {"mean": -0.228, "standard_error": 0.063, "cells": 125, "mean_from_the_stack_with_no_layer": -0.016}, "r2SCAN": {"vacuum_step_hafnia_less_silica_eV": -1.867, "slab_gap_eV": 1.917, "highest_filled_state_shares": {"O": 0.94, "Si": 0.03, "Hf": 0.01, "U": 0.01, "Nd": 0.01}, "lowest_empty_state_shares": {"O": 0.09, "Si": 0.0, "Hf": 0.0, "U": 0.91, "Nd": 0.0}, "threshold_shift_V": 0.2, "largest_force_left_eV_per_angstrom": 0.102, "dopants": {"Nd": {"effective_coordination_number": 4.33, "oxygen_bond_angstrom": 2.388, "share_of_its_oxygens_on_Si": 0.09, "share_of_its_oxygens_on_Hf": 0.82}, "U": {"effective_coordination_number": 3.98, "oxygen_bond_angstrom": 1.984, "share_of_its_oxygens_on_Si": 0.4, "share_of_its_oxygens_on_Hf": 0.4}}, "Si_O_Si_bridges": 40, "oxygens_on_one_Si": 16, "O_O_bonds": 0}, "structure_from_the_learned_potentials": {"cell_angstrom": [10.5, 10.5, 28.0], "elements": "O O O Si O O Si O O Si Si Si O O Si Si O Si O Si O Si Si Si O O Si O Si O O O Si Si O O Si O O Si O O Si O O O O O O O O O O Si O Si Si O O Si O O O O O O O O Si O O O O O O O Hf Hf Hf Hf Hf Hf O Hf O Hf O O O O Hf O Hf O O O Hf O O Hf O O O O O O Hf Hf O O O O Hf Hf O O O O O O O O O O Hf O O O O O Hf Hf Hf Hf O Hf O Hf O O O O O Hf U Nd O Nd O O O O O O U O O", "tags": "1001000010000011101111011111001000101000010000101111001100011000011101012112222121111112122211222211221111112121212121112122212122112222121212211111111111111", "positions_angstrom": [[10.131, 10.362, 15.44], [1.394, 6.51, 7.361], [8.62, 4.161, 5.104], [2.545, 8.325, 13.395], [8.257, 10.079, 8.643], [5.277, 7.773, 5.575], [3.845, 8.242, 6.143], [9.301, 0.424, 6.542], [4.953, 8.205, 10.168], [4.896, 7.31, 8.854], [1.675, 0.043, 8.729], [8.517, 4.153, 8.232], [9.757, 8.275, 7.275], [2.667, 0.768, 7.692], [8.187, 9.569, 10.187], [7.018, 1.627, 10.863], [6.013, 2.081, 12.079], [6.628, 7.547, 6.429], [4.311, 5.837, 9.145], [2.146, 0.513, 11.778], [4.119, 2.663, 9.905], [6.723, 8.704, 13.855], [4.367, 3.67, 6.146], [3.181, 0.232, 18.21], [9.498, 10.058, 11.045], [5.815, 8.69, 12.503], [8.99, 6.551, 10.246], [6.343, 7.176, 14.428], [2.022, 5.938, 5.978], [6.277, 7.185, 7.996], [8.06, 7.944, 10.204], [3.202, 4.806, 6.012], [3.911, 0.792, 6.682], [8.727, 9.536, 7.193], [6.565, 2.344, 9.47], [3.847, 7.892, 7.747], [9.651, 1.014, 11.808], [3.892, 2.138, 5.724], [4.679, 3.568, 7.736], [0.535, 7.675, 8.081], [0.061, 2.708, 6.272], [5.357, 6.051, 11.658], [7.195, 4.681, 5.774], [7.486, 8.92, 6.362], [1.434, 8.998, 8.325], [0.747, 5.16, 5.262], [9.156, 1.099, 13.322], [3.81, 9.864, 5.901], [10.376, 7.026, 9.47], [6.963, 10.491, 10.769], [4.606, 0.633, 17.514], [3.464, 1.256, 12.357], [7.202, 4.192, 7.312], [10.064, 4.243, 5.923], [3.35, 7.56, 12.182], [4.919, 7.614, 11.693], [5.148, 2.332, 8.664], [7.341, 6.294, 5.713], [0.371, 0.977, 8.528], [4.586, 2.306, 12.825], [2.295, 0.07, 10.223], [2.702, 7.331, 5.389], [9.688, 4.899, 7.375], [8.979, 2.593, 8.348], [5.714, 4.137, 5.296], [1.12, 7.69, 13.815], [1.972, 4.777, 10.511], [8.39, 5.184, 9.505], [9.943, 1.676, 7.397], [6.408, 9.913, 14.826], [5.21, 1.019, 7.678], [0.756, 1.374, 11.819], [10.04, 0.542, 22.896], [3.548, 8.251, 14.677], [1.514, 5.083, 16.811], [1.29, 2.936, 20.88], [3.043, 4.353, 21.362], [1.29, 1.69, 22.468], [8.296, 6.935, 22.471], [7.428, 5.433, 17.89], [6.542, 4.354, 21.361], [6.5, 0.006, 16.742], [3.357, 9.444, 19.2], [8.446, 2.615, 18.766], [8.951, 6.159, 11.829], [10.466, 10.127, 17.386], [5.579, 8.577, 16.922], [8.302, 8.184, 20.889], [9.98, 9.255, 19.232], [1.292, 5.463, 21.081], [10.043, 9.599, 21.374], [1.294, 8.185, 20.888], [8.023, 6.093, 13.606], [1.915, 10.411, 17.326], [10.046, 8.231, 22.851], [3.042, 8.233, 22.844], [8.292, 1.688, 22.466], [3.04, 2.985, 22.837], [6.596, 4.055, 19.212], [10.081, 8.3, 14.824], [10.041, 2.984, 22.842], [4.791, 0.215, 21.078], [4.666, 3.393, 16.993], [8.263, 9.669, 17.257], [6.47, 9.441, 19.27], [10.026, 1.532, 18.195], [6.255, 3.45, 15.515], [4.683, 7.053, 15.796], [4.794, 5.467, 21.073], [3.796, 5.339, 14.995], [6.539, 2.984, 22.832], [6.747, 1.558, 18.493], [3.04, 9.601, 21.371], [8.186, 8.352, 18.815], [3.047, 5.79, 22.89], [6.539, 6.88, 18.985], [8.294, 0.211, 21.082], [3.668, 6.968, 17.616], [8.244, 3.719, 17.112], [3.889, 3.759, 12.53], [3.041, 0.545, 22.893], [8.585, 2.03, 11.064], [1.289, 0.213, 21.083], [4.789, 2.941, 20.878], [6.541, 9.602, 21.37], [7.174, 1.734, 15.829], [6.543, 5.791, 22.889], [10.122, 4.044, 19.226], [8.297, 2.935, 20.88], [8.294, 5.464, 21.078], [1.382, 3.05, 18.739], [4.966, 2.524, 18.721], [4.79, 1.69, 22.462], [4.795, 6.937, 22.468], [10.042, 5.789, 22.894], [10.043, 4.35, 21.366], [9.007, 6.652, 18.13], [1.293, 6.936, 22.472], [2.845, 4.253, 19.233], [6.544, 8.233, 22.842], [8.316, 8.437, 13.602], [4.793, 8.189, 20.886], [6.539, 0.544, 22.891], [4.919, 8.054, 18.774], [3.767, 4.684, 10.733], [1.152, 6.691, 18.234], [1.736, 2.508, 16.81], [9.618, 2.217, 15.061], [7.51, 4.227, 14.175], [3.011, 1.617, 19.085], [1.212, 3.425, 14.417], [2.072, 9.758, 12.789], [9.314, 6.44, 14.962], [6.185, 5.497, 16.387], [2.67, 3.841, 15.61], [4.774, 2.51, 14.44], [0.312, 8.184, 16.715]]}, "structure_after_r2SCAN": {"cell_angstrom": [10.5, 10.5, 28.0], "elements": "O O O Si O O Si O O Si Si Si O O Si Si O Si O Si O Si Si Si O O Si O Si O O O Si Si O O Si O O Si O O Si O O O O O O O O O O Si O Si Si O O Si O O O O O O O O Si O O O O O O O Hf Hf Hf Hf Hf Hf O Hf O Hf O O O O Hf O Hf O O O Hf O O Hf O O O O O O Hf Hf O O O O Hf Hf O O O O O O O O O O Hf O O O O O Hf Hf Hf Hf O Hf O Hf O O O O O Hf U Nd O Nd O O O O O O U O O", "tags": "1001000010000011101111011111001000101000010000101111001100011000011101012112222121111112122211222211221111112121212121112122212122112222121212211111111111111", "positions_angstrom": [[10.287, 9.752, 15.384], [1.394, 6.51, 7.361], [8.62, 4.161, 5.104], [2.702, 7.944, 13.301], [8.257, 10.079, 8.643], [5.277, 7.773, 5.575], [3.845, 8.242, 6.143], [9.301, 0.424, 6.542], [5.046, 8.158, 10.194], [4.896, 7.31, 8.854], [1.675, 0.043, 8.729], [8.517, 4.153, 8.232], [9.757, 8.275, 7.275], [2.667, 0.768, 7.692], [8.177, 9.45, 10.148], [7.054, 1.477, 10.831], [6.045, 1.9, 12.044], [6.628, 7.547, 6.429], [4.215, 5.876, 9.202], [2.19, 0.278, 11.817], [4.168, 2.711, 9.938], [6.816, 8.233, 13.913], [4.367, 3.67, 6.146], [3.321, -0.514, 18.226], [9.504, 9.854, 11.015], [5.941, 8.403, 12.557], [9.011, 6.478, 10.233], [6.393, 6.662, 14.361], [2.022, 5.938, 5.978], [6.277, 7.185, 7.996], [8.04, 7.83, 10.182], [3.202, 4.806, 6.012], [3.911, 0.792, 6.682], [8.727, 9.536, 7.193], [6.578, 2.249, 9.473], [3.847, 7.892, 7.747], [9.622, 0.743, 11.885], [3.892, 2.138, 5.724], [4.679, 3.568, 7.736], [0.535, 7.675, 8.081], [0.061, 2.708, 6.272], [5.598, 5.855, 11.514], [7.195, 4.681, 5.774], [7.486, 8.92, 6.362], [1.434, 8.998, 8.325], [0.747, 5.16, 5.262], [9.032, 0.712, 13.356], [3.81, 9.864, 5.901], [10.388, 6.991, 9.464], [6.951, 10.346, 10.75], [4.729, -0.046, 17.534], [3.418, 1.184, 12.345], [7.202, 4.192, 7.312], [10.064, 4.243, 5.923], [3.526, 7.152, 12.091], [5.103, 7.406, 11.632], [5.148, 2.332, 8.664], [7.341, 6.294, 5.713], [0.371, 0.977, 8.528], [4.629, 2.14, 12.768], [2.294, 0.02, 10.224], [2.702, 7.331, 5.389], [9.688, 4.899, 7.375], [8.979, 2.593, 8.348], [5.714, 4.137, 5.296], [1.234, 7.345, 13.582], [2.022, 4.569, 10.701], [8.363, 5.146, 9.501], [9.943, 1.676, 7.397], [6.461, 9.353, 14.956], [5.21, 1.019, 7.678], [0.745, 1.005, 12.033], [10.293, -0.27, 22.88], [3.65, 7.712, 14.613], [1.689, 4.088, 17.402], [1.544, 2.124, 20.864], [3.296, 3.541, 21.346], [1.544, 0.878, 22.452], [8.549, 6.123, 22.455], [7.588, 4.76, 17.806], [6.796, 3.542, 21.345], [6.655, -0.629, 16.873], [3.574, 8.699, 19.207], [8.591, 1.954, 18.716], [9.013, 5.976, 11.787], [10.591, 9.448, 17.328], [5.693, 7.898, 16.934], [8.555, 7.372, 20.873], [10.252, 8.446, 19.164], [1.545, 4.651, 21.065], [10.296, 8.787, 21.358], [1.547, 7.373, 20.872], [8.075, 5.594, 13.517], [2.063, 9.573, 17.366], [10.299, 7.419, 22.835], [3.295, 7.421, 22.828], [8.545, 0.876, 22.45], [3.293, 2.174, 22.821], [6.869, 3.371, 19.168], [10.203, 7.732, 14.707], [10.294, 2.172, 22.826], [5.044, -0.597, 21.062], [4.811, 2.74, 16.938], [8.442, 8.935, 17.25], [6.677, 8.7, 19.235], [10.125, 0.891, 17.893], [6.44, 2.841, 15.48], [4.759, 6.489, 15.755], [5.047, 4.655, 21.057], [3.589, 4.843, 15.183], [6.792, 2.172, 22.816], [6.894, 0.882, 18.505], [3.293, 8.789, 21.354], [8.395, 7.608, 18.803], [3.3, 4.978, 22.874], [6.752, 6.169, 18.948], [8.547, -0.601, 21.066], [3.732, 6.344, 17.612], [8.415, 3.072, 17.013], [4.08, 3.669, 12.577], [3.294, -0.267, 22.877], [8.63, 1.823, 11.104], [1.543, -0.599, 21.067], [5.042, 2.129, 20.862], [6.794, 8.79, 21.354], [7.304, 1.103, 15.865], [6.796, 4.979, 22.873], [10.283, 3.219, 19.259], [8.551, 2.124, 20.864], [8.547, 4.652, 21.062], [1.618, 2.448, 18.699], [5.002, 1.855, 18.722], [5.043, 0.879, 22.446], [5.048, 6.125, 22.452], [10.296, 4.977, 22.878], [10.296, 3.538, 21.35], [9.223, 5.92, 18.083], [1.547, 6.124, 22.456], [3.361, 3.306, 19.268], [6.798, 7.421, 22.826], [8.398, 7.978, 13.662], [5.046, 7.377, 20.87], [6.792, -0.268, 22.874], [5.096, 7.301, 18.768], [3.817, 4.684, 10.819], [1.283, 6.222, 18.223], [2.183, 1.671, 16.817], [9.7, 1.545, 15.21], [7.567, 3.731, 14.108], [3.115, 0.838, 19.108], [1.236, 2.878, 14.7], [2.41, 9.438, 12.72], [9.435, 5.869, 14.81], [6.277, 4.887, 16.34], [2.84, 3.146, 15.743], [4.845, 2.151, 14.394], [0.456, 7.5, 16.577]]}, "notes_on_the_results": {"known_limit": "Where our DFT code holds a lanthanide's 4f shell in the core, it uses pslibrary's PAW files with an added f projector. That projector was set by agreement with VASP, so a repeat in VASP isn't wholly independent. "}, "run_times": ["melt and quench of 2 cells with the learned potential PET-MAD, 64 runs (157 atoms): 1,991 to 5,179 s each on 4 vCPUs (AMD EPYC, Intel Xeon).", "r²SCAN relaxation in our DFT code, 126 runs (157 atoms): 367 to 2,082 s each on 16 vCPUs (AMD EPYC, Intel Xeon).", "HSE06 single point in our DFT code, 4 runs (157 atoms): 545 to 947 s each on 16 vCPUs (AMD EPYC)."]}